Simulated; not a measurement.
{"formula": "Na2LiIrO4", "space_group": "P2/m", "property": "altermagnetism and spin splitting", "method": {"name": "r²SCAN", "program": "dft", "known_error": "Its classing of a given order agreed with a second analysis for all 137 antiferromagnets in our tests, so it is as sure as the calculated order and structure."}, "notes": ["The values leave out spin–orbit coupling.", "The remaining notes are on the crystal's structure and ground state.", "With spin–orbit coupling a gap in r²SCAN is usually too narrow, so it needn't be nearer the real one than the gap without.", "The magnetic orders were compared without spin–orbit coupling, which is strong on Ir, and can change which is lowest.", "r²SCAN can choose the wrong magnetic order, or give one to a crystal that really has none."], "caution": "The crystal's structure or ground state is in some doubt; see the notes after the results.", "structure": {"cell": {"a": 5.176, "b": 3.139, "c": 5.478, "beta": 108.05}, "sites": [["Na", "1a", 0, 0, 0], ["Na", "1e", 0.5, 0.5, 0], ["Li", "1f", 0, 0.5, 0.5], ["Ir", "1g", 0.5, 0, 0.5], ["O", "2m", 0.2659, 0, 0.7076], ["O", "2n", 0.2815, 0.5, 0.301]], "relaxed_in": "r²SCAN", "starting_structure": "a calculated one from the Alexandria database"}, "values": {"is_altermagnet": false, "largest_spin_moment_within_a_sphere_μB": 0.77}, "ground_state": {"method": "r²SCAN", "program": "dft", "energy_above_hull_meV_per_atom": 0, "magnetic_order": "antiferromagnetic"}, "notes_on_the_results": {"notes": ["In the calculated order, spins are parallel out to 3.14 Å, and opposed in all of the Ir–Ir pairs at 5.18 Å and in all at 5.48 Å. The real crystal's pattern can be another.", "It isn't an altermagnet, since a translation takes one spin's atoms to the other's, which makes the two spins' bands the same at every k-point. None of the orders that were searched is one.", "The remaining notes are on the crystal's structure and ground state.", "Without a U, the gap in r²SCAN of a compound with moments on an open d shell can be several times too narrow.", "By the formula's charges, its Ir has four 5d electrons, and in an octahedron spin–orbit coupling usually leaves such an ion with no moment (J = 0). So the real crystal may well have no moments on Ir, and no order of them. In our tests K₂OsBr₆ and Ba₂YIrO₆ kept their moments even with the coupling, though both are really non-magnetic (Warzanowski et al., doi:10.1103/PhysRevB.108.125120, 2023; and Hammerath et al., arXiv:1707.06027, 2017)."]}}